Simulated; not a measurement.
{"formula": "Ta3Rh2Ir", "space_group": "P4/mmm", "property": "orbital make-up of the electronic states", "method": {"name": "r²SCAN, with Löwdin's projections of the states", "program": "our DFT code", "known_error": "In our tests on 61 crystals, our DFT code and VASP agreed within 0.05 eV on a centre and 1 point on a share nine times in ten, but another choice of orbitals often changes a share by 10 to 60% of itself, and typically moves a centre by 0.1 eV, or by 0.3 for an early metal's d and 0.7 for a metal's p."}, "notes": ["Our DFT code projects the states on free atoms' orbitals, made orthogonal by Löwdin's method, and our own script averages over energy, so counts and shares are approximate.", "A shell's centre is the mean energy of the middle 80% of its filled states, over all its element's atoms, and its marks are the means around their 10% and 90% points. Its count includes its share of the bonds, so a formally empty shell has one too.", "Energies are from the Fermi level, and states are counted down to −12 eV, or −17 for Ta 5d. A shell may have gaps between its marks, so its centre is a mean and needn't be a level. Weight in a distant band can pull a mark far out, and the centre too.", "Densities of states are of both spins, and are converged to about 5%, except beside narrow peaks and in dips. Those at the Fermi level are averaged over about 0.1 eV, so beside a steep edge they take in its tail.", "The rest of the states lies in shells that aren't named, such as most elements' outer s, or in no orbital, as between the atoms. Most metals' empty p shells aren't projected on, so their neighbours' counts and shares take in part of that weight.", "These states are calculated without spin–orbit coupling, which would split Ir 5d and Ta 5d."], "values": {"filled_shells": {"Ta 5d": {"electrons_per_atom": 3.9, "centre_eV": -2.75, "lower_mark_eV": -5.4, "upper_mark_eV": -0.4}, "Rh 4d": {"electrons_per_atom": 8.2, "centre_eV": -3.14, "lower_mark_eV": -5.0, "upper_mark_eV": -1.2}, "Ir 5d": {"electrons_per_atom": 7.9, "centre_eV": -3.49, "lower_mark_eV": -5.6, "upper_mark_eV": -1.2}}, "states_at_the_fermi_level_per_eV_per_atom": 0.71, "mean_states_per_eV_per_atom_in_ranges_from_the_fermi_level": {"−1.5 to 0 eV": 0.89, "−0.3 to 0 eV": 0.76, "0 to 0.3 eV": 0.71, "0 to 1.5 eV": 0.58}, "shares_at_the_fermi_level_percent": {"Ta 5d": 61, "Rh 4d": 18, "Ir 5d": 8, "the rest": 13}, "states_at_the_fermi_level_per_eV_per_atom_of_its_element": {"Ta 5d": 0.87, "Rh 4d": 0.38, "Ir 5d": 0.35}}, "structure": {"cell": {"a": 2.861, "c": 11.492}, "sites": [["Ta", "1a", 0, 0, 0], ["Ta", "2g", 0, 0, 0.3328], ["Rh", "2h", 0.5, 0.5, 0.1654], ["Ir", "1d", 0.5, 0.5, 0.5]], "relaxed_in": "r²SCAN", "starting_structure": "a calculated one from the Alexandria database"}, "ground_state": {"method": "r²SCAN", "program": "our DFT code", "energy_above_hull_meV_per_atom": 53, "magnetic_order": "none"}, "notes_on_the_results": {"notes": ["Within 1.5 eV of the Fermi level the density of states, per eV and atom and averaged over about 0.1 eV, is highest (1.00) at −0.65 eV. Within 1.5 eV of the Fermi level it is lowest (0.49) at +1.45 eV."]}, "run_times": {"this_property": ["Our DFT code, r²SCAN single point with density of states (6 atoms, 432 k-points, 3,174-point k-mesh for the density of states): 33 s on 4 vCPUs (AMD EPYC)."]}}